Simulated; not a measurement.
{"material": "amorphous SiO₂/largely crystalline HfO₂ with an oxide layer of 75% Dy and 25% Ca", "family": "dipole layers between amorphous silica and largely crystalline hafnia", "design": {"dopant": "Ca", "codopant": "Dy", "share": 75}, "added_cations_1e14_per_cm2": {"Ca": 1.81, "Dy": 5.44}, "method": "Learned potentials made this structure. NEP89 quenched the two films, and PET-MAD relaxed them, and then, with every mass set to 25 u, melted the middle of the stack at 5000 K, held it at 3200 K for 4.5 ps, cooled it to 1400 K in 9 ps and then to 100 K, and relaxed it. r²SCAN in our DFT code at 500 eV (PAW, Γ point, dipole correction) then relaxed it for up to 12 steps, towards 0.12 eV/Å. Atoms tagged 0 stayed where the potentials put them, and those tagged 2 moved as one body. The undoped stacks' and crystalline oxides' values were calculated beforehand in our DFT code, with the same PAW files. A threshold shift is the vacuum step of a blank, which is the same stack with a layer of HfO₂, less this stack's. The learned potential is poor for open 4f shells, so it melted Y in place of Dy, and only the DFT relaxation tells the two apart. There Dy is trivalent, with its 4f electrons held in the core, so their levels are left out of the gap.", "check_against_measurements": "This method missed its check: for six elements, differences between mean shifts were 0.32 V off, where 0.25 was allowed and predicting no change gives 0.44. That supports a large change's direction, and not its size. The other quantities are unchecked. No measured shift was compared for Ca. Measured with Dy alone, in other stacks: about −0.25 V from a 1 nm cap, of which an unknown share reached the interface (Van Elshocht et al., Journal of Vacuum Science and Technology B 27, 209, 2009).", "limits": "There is no silicon channel, gate metal or fixed charge, and the layer was put at the interface by hand. The potentials have no explicit long-range electrostatics. PET-MAD's energies favour large dipoles more than r²SCAN's do, so it probably exaggerates differences between layers. The slab's free faces can set its gap. The melt's height is fixed by an assumed volume for each oxide, which the added thickness mostly repeats.", "note": "This is one small glass. Its step scatters from glass to glass by 0.6 to 1.2 V, depending on the layer, so only the mean of many is a prediction. A state's shares are as our DFT code divides it among the atoms, and another division would give other shares.", "caution": "Some of these results are doubtful; see the notes after them.", "zero_of_the_shifts": "The blank only adds HfO₂ to HfO₂, which should shift nothing, yet its vacuum step lies 0.26 ± 0.05 V from that of the stack with no layer, for an unknown cause. So the zero of these shifts is unsure by about that much, and those from the blank were mostly more negative than the measured ones.", "threshold_shift_of_all_cells_V": {"mean": -0.595, "standard_error": 0.078, "cells": 128, "mean_from_the_stack_with_no_layer": -0.33}, "r2SCAN": {"vacuum_step_hafnia_less_silica_eV": -1.104, "slab_gap_eV": 4.08, "highest_filled_state_shares": {"O": 0.95, "Si": 0.0, "Hf": 0.04, "Dy": 0.01, "Ca": 0.0}, "lowest_empty_state_shares": {"O": 0.43, "Si": 0.0, "Hf": 0.56, "Dy": 0.0, "Ca": 0.0}, "threshold_shift_V": -0.265, "largest_force_left_eV_per_angstrom": 0.139, "dopants": {"Ca": {"effective_coordination_number": 4.52, "oxygen_bond_angstrom": 2.28, "share_of_its_oxygens_on_Si": 0.56, "share_of_its_oxygens_on_Hf": 0.56}, "Dy": {"effective_coordination_number": 4.9, "oxygen_bond_angstrom": 2.237, "share_of_its_oxygens_on_Si": 0.54, "share_of_its_oxygens_on_Hf": 0.5}}, "Si_O_Si_bridges": 38, "oxygens_on_one_Si": 20, "O_O_bonds": 0}, "structure_from_the_learned_potentials": {"cell_angstrom": [10.5, 10.5, 29.0], "elements": "O O Si O O O O Si Si O O Si O O O Si O O Si Si Si O O Si O O O Si O O Si Si O O O O O Si Si O O O Si Si O O Si O O Si O O O O O O O O O Si O Si Si O O O O Si Si O O Si Hf O O O Hf Hf O O O Hf O Hf O Hf Hf O O Hf Hf O O O O Hf O O O O Hf Hf O Hf Hf O O O O O O O O O Hf Hf Hf Hf O O O O O Hf O O Hf O O O O Hf O O O Hf Hf O O O Hf O O O O Dy O Dy O O Dy O O O Ca Dy Ca O Dy O O Dy O", "tags": "1000101110101100011011011111001100111011010100010001010111100101000010001122121211112122222221222112121221121122111212221221111111121222112212211111111111111111111", "positions_angstrom": [[9.865, 3.006, 10.21], [0.514, 7.755, 7.998], [7.578, 5.099, 6.036], [5.448, 2.96, 7.39], [9.949, 0.385, 11.18], [6.96, 9.418, 5.819], [3.065, 0.028, 10.887], [9.394, 4.504, 10.643], [2.627, 0.552, 9.426], [1.35, 4.02, 5.452], [5.6, 8.555, 19.75], [0.034, 3.964, 6.436], [1.299, 1.445, 9.568], [4.573, 3.341, 15.545], [3.249, 5.728, 5.682], [6.077, 6.374, 8.29], [7.47, 6.648, 5.462], [9.87, 5.881, 9.806], [10.222, 1.404, 9.955], [3.808, 7.034, 6.446], [4.507, 3.839, 11.379], [5.761, 4.787, 12.044], [5.039, 7.69, 5.617], [5.927, 1.104, 12.118], [0.644, 6.432, 16.381], [7.852, 9.167, 9.872], [6.68, 0.934, 10.699], [6.827, 5.672, 11.132], [6.71, 7.757, 7.723], [0.316, 5.029, 7.628], [6.635, 10.163, 9.62], [7.883, 3.902, 16.587], [4.504, 6.445, 7.82], [2.979, 3.756, 7.523], [6.938, 1.497, 13.312], [10.126, 0.554, 15.094], [9.691, 4.679, 12.234], [4.164, 3.02, 8.347], [10.27, 5.731, 13.39], [1.52, 0.208, 17.069], [4.05, 3.232, 5.199], [1.897, 6.229, 9.508], [5.555, 2.891, 5.784], [0.053, 10.386, 16.456], [9.461, 0.794, 8.63], [3.743, 1.508, 8.756], [9.966, 0.881, 7.1], [5.224, 9.397, 9.951], [0.534, 10.145, 6.788], [2.902, 4.169, 5.932], [2.411, 9.718, 8.527], [6.046, 6.321, 9.889], [6.595, 4.036, 5.272], [3.183, 4.494, 11.914], [0.008, 2.388, 6.824], [5.101, 10.242, 12.449], [7.582, 6.8, 12.004], [3.689, 8.062, 11.741], [0.373, 6.969, 12.479], [0.559, 6.25, 8.638], [9.084, 4.483, 5.87], [4.25, 9.458, 11.262], [1.488, 8.949, 7.442], [4.581, 3.744, 9.761], [8.576, 0.774, 6.29], [6.12, 1.372, 5.609], [6.996, 5.216, 7.571], [7.029, 0.372, 6.545], [1.474, 7.783, 16.629], [2.605, 8.134, 6.556], [6.599, 0.377, 8.169], [6.583, 7.89, 6.098], [2.613, 4.032, 19.098], [6.928, 0.376, 18.621], [6.581, 5.585, 23.793], [1.662, 0.337, 21.987], [6.175, 3.741, 19.817], [2.773, 9.084, 22.269], [0.115, 8.712, 16.41], [9.439, 3.835, 21.788], [2.06, 2.584, 17.643], [3.953, 7.393, 19.448], [0.305, 9.814, 19.612], [8.847, 0.369, 19.478], [4.138, 2.087, 23.757], [4.536, 8.579, 15.809], [0.186, 0.333, 23.374], [4.192, 0.338, 21.793], [9.387, 2.086, 23.748], [2.776, 2.086, 22.278], [8.023, 5.584, 22.265], [9.386, 5.589, 23.744], [6.582, 9.08, 23.793], [5.548, 2.039, 20.413], [1.33, 2.085, 23.801], [5.437, 0.331, 23.378], [4.189, 3.834, 21.794], [4.563, 7.47, 17.436], [5.073, 10.454, 16.03], [6.908, 3.832, 21.986], [7.295, 7.227, 19.487], [5.436, 7.332, 23.371], [0.616, 4.506, 18.99], [5.437, 3.833, 23.379], [8.024, 2.084, 22.271], [8.037, 5.354, 20.174], [2.785, 5.81, 20.147], [1.659, 3.835, 21.988], [9.635, 7.293, 18.682], [6.849, 4.878, 15.754], [9.436, 7.333, 21.782], [6.909, 0.333, 21.983], [8.089, 2.25, 20.216], [8.362, 9.232, 12.988], [1.663, 0.873, 19.012], [0.184, 3.834, 23.376], [7.547, 7.734, 13.946], [2.773, 5.586, 22.271], [1.328, 5.587, 23.795], [9.44, 0.338, 21.786], [9.07, 6.375, 14.384], [4.187, 7.332, 21.787], [6.581, 2.081, 23.797], [9.11, 6.988, 16.677], [9.309, 4.672, 16.733], [8.036, 8.457, 15.743], [5.332, 0.182, 19.827], [1.933, 7.747, 18.198], [4.675, 3.496, 18.428], [8.156, 9.034, 20.179], [7.723, 2.53, 15.746], [0.184, 7.334, 23.368], [5.522, 5.83, 19.463], [1.656, 7.335, 21.976], [4.139, 9.082, 23.743], [8.023, 9.083, 22.263], [9.428, 3.743, 19.592], [2.696, 8.832, 20.225], [6.907, 7.334, 21.976], [1.33, 9.081, 23.793], [0.679, 7.926, 19.8], [9.388, 9.085, 23.739], [4.137, 5.587, 23.749], [3.767, 0.418, 18.672], [9.338, 0.159, 17.528], [6.155, 3.39, 14.212], [7.513, 3.687, 18.193], [3.978, 1.75, 16.884], [7.786, 4.524, 10.518], [2.605, 8.204, 15.577], [5.038, 5.259, 17.064], [0.801, 4.841, 14.233], [2.546, 2.26, 20.187], [5.622, 7.627, 14.499], [7.426, 0.256, 16.338], [2.357, 6.434, 11.545], [9.142, 0.889, 13.221], [2.879, 5.089, 17.341], [1.047, 4.335, 16.334], [7.323, 6.753, 17.625], [4.903, 2.42, 12.124], [9.261, 8.535, 11.2], [10.366, 1.91, 19.301]]}, "structure_after_r2SCAN": {"cell_angstrom": [10.5, 10.5, 29.0], "elements": "O O Si O O O O Si Si O O Si O O O Si O O Si Si Si O O Si O O O Si O O Si Si O O O O O Si Si O O O Si Si O O Si O O Si O O O O O O O O O Si O Si Si O O O O Si Si O O Si Hf O O O Hf Hf O O O Hf O Hf O Hf Hf O O Hf Hf O O O O Hf O O O O Hf Hf O Hf Hf O O O O O O O O O Hf Hf Hf Hf O O O O O Hf O O Hf O O O O Hf O O O Hf Hf O O O Hf O O O O Dy O Dy O O Dy O O O Ca Dy Ca O Dy O O Dy O", "tags": "1000101110101100011011011111001100111011010100010001010111100101000010001122121211112122222221222112121221121122111212221221111111121222112212211111111111111111111", "positions_angstrom": [[9.876, 3.066, 10.226], [0.514, 7.755, 7.998], [7.578, 5.099, 6.036], [5.448, 2.96, 7.39], [10.093, 0.465, 11.084], [6.96, 9.418, 5.819], [3.02, 0.041, 10.883], [9.396, 4.582, 10.64], [2.627, 0.565, 9.409], [1.35, 4.02, 5.452], [5.842, 9.204, 19.331], [0.034, 3.964, 6.436], [1.33, 1.523, 9.45], [4.894, 3.968, 15.21], [3.249, 5.728, 5.682], [6.077, 6.374, 8.29], [7.47, 6.648, 5.462], [9.794, 5.884, 9.711], [10.275, 1.505, 9.875], [3.808, 7.034, 6.446], [4.453, 3.827, 11.326], [5.642, 4.86, 11.969], [5.039, 7.69, 5.617], [5.938, 1.131, 12.142], [0.833, 6.932, 16.068], [7.85, 9.135, 9.756], [6.737, 0.886, 10.749], [6.793, 5.691, 11.131], [6.71, 7.757, 7.723], [0.316, 5.029, 7.628], [6.642, 10.153, 9.622], [8.168, 4.373, 16.215], [4.504, 6.445, 7.82], [2.979, 3.756, 7.523], [6.957, 1.586, 13.313], [10.375, 1.016, 14.697], [9.777, 4.869, 12.206], [4.164, 3.02, 8.347], [10.372, 6.121, 13.14], [1.704, 0.768, 16.722], [4.05, 3.232, 5.199], [1.858, 6.22, 9.557], [5.555, 2.891, 5.784], [0.26, 10.903, 16.094], [9.461, 0.794, 8.63], [3.743, 1.508, 8.756], [9.966, 0.881, 7.1], [5.214, 9.438, 9.983], [0.534, 10.145, 6.788], [2.902, 4.169, 5.932], [2.411, 9.718, 8.527], [6.073, 6.349, 9.875], [6.595, 4.036, 5.272], [3.079, 4.389, 11.806], [0.008, 2.388, 6.824], [5.057, 10.293, 12.487], [7.518, 6.748, 12.07], [3.688, 8.084, 11.759], [0.3, 7.28, 12.071], [0.559, 6.25, 8.638], [9.084, 4.483, 5.87], [4.224, 9.488, 11.279], [1.488, 8.949, 7.442], [4.615, 3.765, 9.718], [8.576, 0.774, 6.29], [6.12, 1.372, 5.609], [6.996, 5.216, 7.571], [7.029, 0.372, 6.545], [1.669, 8.288, 16.274], [2.605, 8.134, 6.556], [6.599, 0.377, 8.169], [6.583, 7.89, 6.098], [2.924, 4.673, 18.711], [7.147, 1.054, 18.205], [6.857, 6.246, 23.364], [1.938, 0.998, 21.558], [6.436, 4.384, 19.444], [3.049, 9.745, 21.84], [0.319, 9.23, 16.065], [9.714, 4.496, 21.36], [2.38, 3.181, 17.225], [4.195, 8.037, 19.034], [0.53, 10.439, 19.224], [9.076, 1.024, 19.05], [4.414, 2.748, 23.329], [4.659, 9.148, 15.387], [0.462, 0.994, 22.946], [4.468, 0.998, 21.364], [9.663, 2.747, 23.32], [3.052, 2.747, 21.849], [8.299, 6.245, 21.837], [9.662, 6.25, 23.316], [6.858, 9.741, 23.365], [5.812, 2.683, 20.031], [1.606, 2.746, 23.373], [5.713, 0.992, 22.95], [4.465, 4.495, 21.365], [4.778, 8.129, 17.044], [5.245, 11.003, 15.664], [7.184, 4.493, 21.558], [7.519, 7.853, 19.094], [5.712, 7.993, 22.943], [0.939, 5.13, 18.592], [5.712, 4.494, 22.95], [8.3, 2.745, 21.842], [8.284, 5.978, 19.742], [3.052, 6.449, 19.74], [1.935, 4.496, 21.559], [9.817, 7.92, 18.346], [7.247, 5.372, 15.287], [9.712, 7.994, 21.353], [7.185, 0.994, 21.555], [8.36, 2.937, 19.774], [8.381, 9.398, 12.673], [1.912, 1.479, 18.618], [0.46, 4.495, 22.948], [7.638, 7.959, 13.749], [3.049, 6.247, 21.843], [1.604, 6.248, 23.367], [9.716, 0.999, 21.358], [9.308, 6.757, 14.224], [4.463, 7.993, 21.359], [6.857, 2.742, 23.369], [9.344, 7.566, 16.369], [9.652, 4.96, 16.584], [8.234, 8.941, 15.412], [5.596, 0.821, 19.446], [2.132, 8.316, 17.832], [4.922, 4.164, 18.052], [8.379, 9.696, 19.756], [7.993, 2.978, 15.418], [0.46, 7.995, 22.94], [5.759, 6.502, 19.078], [1.931, 7.996, 21.548], [4.415, 9.743, 23.315], [8.299, 9.744, 21.835], [9.689, 4.393, 19.003], [2.929, 9.496, 19.797], [7.183, 7.995, 21.548], [1.606, 9.742, 23.365], [0.896, 8.562, 19.437], [9.664, 9.746, 23.31], [4.413, 6.248, 23.32], [4.024, 1.063, 18.311], [9.516, 0.67, 17.121], [6.449, 3.742, 13.909], [7.602, 4.297, 17.751], [4.311, 2.387, 16.559], [7.778, 4.499, 10.638], [2.749, 8.705, 15.176], [5.421, 5.929, 16.641], [1.217, 5.522, 13.781], [2.779, 2.904, 19.772], [5.747, 7.889, 14.373], [7.573, 0.723, 15.958], [2.37, 6.412, 11.626], [9.148, 1.058, 12.982], [3.189, 5.73, 16.921], [1.427, 4.888, 15.961], [7.542, 7.224, 17.249], [4.94, 2.443, 12.054], [9.471, 8.809, 10.969], [10.596, 2.536, 18.77]]}, "notes_on_the_results": {"known_limit": "Where our DFT code holds a lanthanide's 4f shell in the core, it uses pslibrary's PAW files with an added f projector. That projector was set by agreement with VASP, so a repeat in VASP isn't wholly independent. "}, "run_times": ["melt and quench of 2 cells with the learned potential PET-MAD, 64 runs (163 atoms): 2,611 to 8,496 s each on 4 vCPUs (AMD EPYC, Intel Xeon).", "r²SCAN relaxation in our DFT code, 128 runs (163 atoms): 133 to 1,072 s each on 16 vCPUs (AMD EPYC, Intel Xeon).", "HSE06 single point in our DFT code, 4 runs (163 atoms): 507 to 1,267 s each on 16 vCPUs (AMD EPYC, Intel Xeon)."]}